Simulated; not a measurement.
{"formula": "C10H10N4O", "space_group": "P-1", "property": "band gap", "method": {"name": "HSE06, without phonons or spin–orbit coupling, but for the values that name the coupling", "program": "dft", "known_error": ""}, "notes": ["Coordinates of k are in the reciprocal axes of the conventional cell."], "values": {"band_gap_eV": 3.84, "gap_type": "direct", "valence_top_at": "zone-boundary point k = (0.5, 0, −0.5)", "conduction_bottom_at": "zone-boundary point k = (0.5, 0, −0.5)", "least_direct_gap_eV": 3.84, "band_gap_with_spin_orbit_eV": 3.84}, "structure": {"cell": {"a": 6.979, "b": 7.68, "c": 9.109, "alpha": 109.13, "beta": 104.21, "gamma": 94.38}, "sites": [["C", "2i", 0.004, 0.2915, 0.1808], ["C", "2i", 0.0356, 0.0702, 0.3188], ["C", "2i", 0.0439, 0.8865, 0.8193], ["C", "2i", 0.1294, 0.4307, 0.3221], ["C", "2i", 0.1602, 0.2049, 0.4591], ["C", "2i", 0.182, 0.6176, 0.3279], ["C", "2i", 0.2053, 0.3866, 0.4621], ["C", "2i", 0.3258, 0.5385, 0.6013], ["C", "2i", 0.469, 0.9675, 0.2227], ["C", "2i", 0.4714, 0.8307, 0.7383], ["H", "2i", 0.0023, 0.0716, 0.6865], ["H", "2i", 0.0531, 0.6724, 0.9254], ["H", "2i", 0.1257, 0.6495, 0.2192], ["H", "2i", 0.1424, 0.9957, 0.9265], ["H", "2i", 0.2232, 0.1718, 0.5659], ["H", "2i", 0.3071, 0.4197, 0.8672], ["H", "2i", 0.3125, 0.3187, 0.9905], ["H", "2i", 0.3532, 0.9078, 0.107], ["H", "2i", 0.416, 0.9424, 0.3183], ["H", "2i", 0.403, 0.1044, 0.7888], ["O", "2i", 0.2216, 0.3543, 0.9097], ["N", "2i", 0.2898, 0.7568, 0.455], ["N", "2i", 0.3562, 0.7116, 0.5889], ["N", "2i", 0.4176, 0.5509, 0.7501], ["N", "2i", 0.4911, 0.2657, 0.1651]], "relaxed_in": "r²SCAN+rVV10", "starting_structure": "a measured one from the Crystallography Open Database"}, "ground_state": {"method": "r²SCAN+rVV10", "program": "dft", "energy_above_hull_meV_per_atom": 221, "band_gap_eV": 3.06, "magnetic_order": "none"}, "notes_on_the_results": {"notes": ["The conduction bands are as low at the zone-boundary point k = (0.5, 0, 0), to within 0.01 eV.", "Spin–orbit coupling doesn't change the gap in r²SCAN on this structure, and so is taken not to change HSE06's.", "The remaining notes are on the crystal's structure and ground state.", "Its volume ends 8% smaller than in the measured structure from which it began. The calculation leaves out thermal and zero-point expansion."]}, "run_times": {"this_property": ["HSE06 single point with band energies (50 atoms, 12 k-points, bands at 4 k-points): 36 s on 16 vCPUs (Intel Xeon).", "r²SCAN single point, 2 runs (50 atoms): 11 s (36 k-points) and 25 s (112 k-points) on 16 vCPUs (Intel Xeon).", "r²SCAN single point with band energies, 3 runs (50 atoms, 36 k-points): from 13 s (bands at 15 k-points) to 22 s (bands at 46 k-points) on 16 vCPUs (Intel Xeon), summing to 57 s.", "r²SCAN+SOC single point with band energies (50 atoms, 36 k-points, with a search for the band edges over many further k-points): 19 s on 16 vCPUs (Intel Xeon).", "Together these used 39 vCPU-minutes.", "Of these, the runs added for a study of the band edges with spin–orbit coupling (methods run: r²SCAN, r²SCAN+SOC) used 30 vCPU-minutes.", "A calculation may also rest on runs that weren't added for it."]}}